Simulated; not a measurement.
{"film": "amorphous Ta₂O₅", "guest": "Cu", "method": "Plane-wave PAW DFT in our DFT code, at Γ, in fixed periodic cells with one added atom of the guest. Many starts were proposed by a learned potential, and r²SCAN found every structure here, with a cutoff of 330 eV, coarse grids and a held total spin. Energies are single points at those structures, with a free spin and the program's search for lower electronic states, in r²SCAN, r²SCAN+rVV10 and PBEsol at 570 eV, and in HSE06 and DD-PBE0 at 510 eV. (The cutoffs are smooth, and the program's warnings quote their upper ends, 10% higher.) Another method may prefer another site, spin or path than r²SCAN's. DD-PBE0 is PBE0 with 1/ε∞ of exact exchange, here 0.23. A full shell with a wide gap was tested for a magnetic state only in r²SCAN. There is no spin–orbit coupling, and no thermal or zero-point term. A cell's highest filled and lowest empty Kohn–Sham levels are given where they lie at the guest, shifted for its images, which can put them outside the gap.", "cells": "The film is modelled by 6 periodic cells, with no surface, which were chosen from 8 for a low energy and a wide gap. First the learned potential PET-MAD-S 1.6 quenched them from the melt at a median rate of about 70 K/ps, with springs to keep hot anions from pairing. r²SCAN, in an earlier build of our DFT code, then aged each by keeping whichever of over 100 local disturbances lowered it, and r²SCAN+rVV10 relaxed it to zero stress. This record uses 3 of them.", "check_against_measurements": "We found no measured energy of solution or charge level to check these against. Ten ions' bonds in silica, two silicate glasses and As₂Se₃ were a mean of 3.7% from those in X-ray absorption, and mostly too long, which missed our mark of 3%. The measured ions have compensating charges nearby, which these lack, and six are in a glass of another composition.", "known_errors": "Cells scatter by a median 0.14 eV, and in 10 trials another seed's first search moved the stablest energy by a mean of 0.15 eV (each about 6% of a typical one), and at worst by 0.65 eV. In cells four times as large, 9 energies at charge +1 moved by a mean of 0.02 eV (about 1%), 16 at +2 by 0.10 eV (2%), and 10 at higher charges by 0.25 eV (5%), and at worst by 0.53 eV. About a tenth of charged sites have a potential that is centred away from the guest, and can be further off. VASP's r²SCAN, at the same structures, differed from 21 energies of solution by a mean of 0.04 eV (1.5%). A search twice as hard found a site over 0.1 eV lower for 16 of 81 charges, and ended that much higher for 3. Real films have rarer and deeper sites, and other defects, than a few small cells do, and their density may differ.", "film_alone": {"atoms_in_a_cell": {"O": 75, "Ta": 30}, "density_g_per_cm3": 7.82, "r²SCAN_permittivity_at_Γ_as_a_median_of_three_cells": {"static": 22.33, "optical": 4.35}, "gap_at_Γ_eV": {"r²SCAN": 3.74, "r²SCAN+rVV10": 3.73, "PBEsol": 3.27, "HSE06": 4.81, "DD-PBE0": 5.39}}, "definitions": "An energy of solution is that of moving one atom from its own crystal (fcc Cu, relaxed in each semilocal method on a dense mesh), or from the vacuum, to the lowest site found in a cell. Any electrons go to or from the middle of that method's gap. A real contact sets another Fermi level, and each eV higher adds the charge × 1 eV, so a negative energy needn't mean that the metal dissolves. A charge is the whole cell's, and needn't be the guest's oxidation state. Its images are corrected by Kumagai and Oba's scheme. Charges from −1 to +2 were tried. A learned potential relaxed over 100 starts in a cell, in its voids and its bonds, and at each charge r²SCAN relaxed the lowest few and some others. In cell 1 r²SCAN also started from low sites found there for Zn, Ru and Ge. In cell 2 r²SCAN also started from low sites found there for Ge, Rh and Ni. In cell 3 r²SCAN also started from low sites found there for W, Ir and Ta. The guest replaces no atom, so a slow reaction with the film could end lower. A charge has values only if r²SCAN leaves no loose electron, hole or spin in the film in at least half of the cells, though the film's own bonds may take up or give a pair of electrons. A level under 0 or over the gap lies in a band. Two of the film's atoms count as bonded up to 0.33 Å over their covalent radii's sum, unless both are Si, Ge, B or P and they share two or more N, O or C neighbours. A bond is listed as broken or made only if their distance also changes by over 0.5 Å, and a metal's contacts with metals, Si or Ge aren't listed.", "stablest_charge_at_mid-gap": {"r²SCAN": "+2", "r²SCAN+rVV10": "+2", "PBEsol": "+1", "HSE06": "+2", "DD-PBE0": "+2"}, "its_mean_energy_of_solution_eV": {"from_its_crystal": {"r²SCAN": 0.08, "r²SCAN+rVV10": -0.01, "PBEsol": 0.29}, "from_the_free_atom": {"r²SCAN": -3.81, "r²SCAN+rVV10": -4.15, "PBEsol": -3.78, "HSE06": -3.58, "DD-PBE0": -3.53}}, "references'_moments_μB": {"the_free_atom": 1.0}, "mean_charge_levels_over_the_valence_edge_eV": {"r²SCAN": {"+2/+1": 1.89}, "r²SCAN+rVV10": {"+2/+1": 1.89}, "PBEsol": {"+2/+1": 1.38}, "HSE06": {"+2/+1": 2.72}, "DD-PBE0": {"+2/+1": 2.96}}, "methods_agree_on": {"the_stablest_charge": false, "the_sign_from_its_crystal": false, "the_sign_from_the_free_atom": true}, "by_charge": {"+1": {"mean_from_its_crystal_eV": {"r²SCAN": 0.11, "r²SCAN+rVV10": 0.01, "PBEsol": 0.29}, "mean_from_the_free_atom_eV": {"r²SCAN": -3.79, "r²SCAN+rVV10": -4.13, "PBEsol": -3.78, "HSE06": -3.26, "DD-PBE0": -3.27}, "r²SCAN_lowest_sites": {"cell 1": {"from_its_crystal_eV": 0.11, "charge_correction_in_that_eV": 0.05, "film's_bonds_changed": "none", "neighbours_Å": "O 1.92, O 2.02, O 2.07, O 2.17", "guest's_Bader_charge_e": 0.84, "cell's_moment_μB": 0, "highest_filled_level": {"over_the_film's_valence_edge_eV": 2.04, "share_on_the_guest": 0.82}, "atoms_within_3.6_Å_of_the_guest_xyz": "O -0.47 -1.83 -0.31; O 1.82 0.77 0.47; O -1.47 1.16 0.89; O -0.52 1.42 -1.55; O 0.41 0.11 2.86; Ta -1.37 0.56 2.67; O 1.96 0.51 -2.43; Ta -1.67 2.65 -0.45; Ta -1.32 -2.07 -2.01; O -0.60 -0.76 -3.04; Ta 3.03 0.80 -1.00; O 0.19 3.31 0.05; O -2.43 -0.99 2.12; Ta 2.34 0.49 2.41; Ta 0.16 1.13 -3.27; O 2.61 -1.45 1.88"}, "cell 2": {"from_its_crystal_eV": 0.19, "charge_correction_in_that_eV": 0.05, "film's_bonds_changed": "none", "neighbours_Å": "O 1.86, O 1.87", "guest's_Bader_charge_e": 0.77, "cell's_moment_μB": 0, "highest_filled_level": {"over_the_film's_valence_edge_eV": 1.16, "share_on_the_guest": 0.8}, "atoms_within_3.6_Å_of_the_guest_xyz": "O 0.50 1.20 1.33; O -0.99 -0.92 -1.30; O -2.58 0.03 1.06; Ta -2.68 -0.01 -0.89; O 1.72 -1.73 -1.70; O -2.07 1.62 -1.48; O 0.54 -2.67 1.39; O 1.06 2.79 -0.92; O -0.71 -0.29 3.15; O 3.04 -0.89 0.85; Ta 0.36 3.17 0.89; Ta 0.00 -2.27 -2.54"}, "cell 3": {"from_its_crystal_eV": 0.01, "charge_correction_in_that_eV": 0.06, "film's_bonds_changed": "none", "neighbours_Å": "O 1.85, O 1.90, O 2.09", "guest's_Bader_charge_e": 0.81, "cell's_moment_μB": 0, "highest_filled_level": {"over_the_film's_valence_edge_eV": 1.98, "share_on_the_guest": 0.74}, "atoms_within_3.6_Å_of_the_guest_xyz": "O 0.11 1.01 1.55; O -0.32 -1.58 -1.00; O -0.72 1.05 -1.65; O 2.59 -0.52 0.06; O -1.96 -1.42 1.32; Ta -1.11 -0.20 2.53; O 1.89 1.85 -0.91; O 0.48 -1.51 2.57; O 1.61 -0.40 -2.59; Ta 0.88 1.59 -2.63; Ta -2.25 -2.27 -0.34; Ta 0.74 -2.16 -2.46; O -2.80 -0.96 -1.80; Ta 3.21 1.41 0.27; O -2.61 0.97 2.19; Ta -2.56 1.09 -2.24"}}}, "+2": {"mean_from_its_crystal_eV": {"r²SCAN": 0.08, "r²SCAN+rVV10": -0.01, "PBEsol": 0.55}, "mean_from_the_free_atom_eV": {"r²SCAN": -3.81, "r²SCAN+rVV10": -4.15, "PBEsol": -3.53, "HSE06": -3.58, "DD-PBE0": -3.53}, "r²SCAN_lowest_sites": {"cell 1": {"from_its_crystal_eV": -0.03, "charge_correction_in_that_eV": 0.25, "film's_bonds_changed": "none", "neighbours_Å": "O 1.87, O 1.92, O 2.00, O 2.02", "guest's_Bader_charge_e": 1.22, "cell's_moment_μB": 1.0, "guest's_Hirshfeld_moment_μB": 0.65, "highest_filled_level": {"over_the_film's_valence_edge_eV": 0.05, "share_on_the_guest": 0.33}, "lowest_empty_level": {"over_the_film's_valence_edge_eV": 1.92, "share_on_the_guest": 0.61}, "atoms_within_3.6_Å_of_the_guest_xyz": "O 0.97 1.27 0.97; O -0.41 -1.40 -1.24; O -0.58 1.62 -1.03; O 0.12 -0.88 1.82; O 2.05 -1.92 -0.18; O -1.97 0.57 2.08; O 2.06 1.54 -1.42; Ta 1.07 2.82 -0.31; Ta 1.24 0.60 2.76; Ta -1.79 -1.35 2.15; Ta 1.34 -2.10 -1.90; O -2.56 -0.03 -1.98; Ta -2.18 1.91 -2.07; Ta -1.73 -1.52 -2.75; O 2.04 -0.74 -2.86"}, "cell 2": {"from_its_crystal_eV": 0.34, "charge_correction_in_that_eV": 0.22, "film's_bonds_changed": "none", "neighbours_Å": "O 1.92, O 1.92, O 1.94, O 1.98", "guest's_Bader_charge_e": 1.2, "cell's_moment_μB": 1.0, "guest's_Hirshfeld_moment_μB": 0.63, "highest_filled_level": {"over_the_film's_valence_edge_eV": 0.22, "share_on_the_guest": 0.36}, "lowest_empty_level": {"over_the_film's_valence_edge_eV": 2.16, "share_on_the_guest": 0.61}, "atoms_within_3.6_Å_of_the_guest_xyz": "O -0.70 -1.53 0.92; O 0.81 -1.21 -1.25; O 1.19 1.26 -0.88; O -1.51 0.95 0.86; Ta -2.36 -0.62 1.54; O 1.43 2.18 1.49; Ta 0.39 -2.99 -0.13; Ta 1.87 -0.08 -2.37; O -0.93 2.45 -1.61; Ta 0.88 3.07 -0.41; O 2.09 -2.38 0.64; O -1.75 0.15 -2.74; O -3.10 -1.38 -0.31; O -0.84 -3.00 -1.58; Ta -2.35 2.65 -0.12"}, "cell 3": {"from_its_crystal_eV": -0.05, "charge_correction_in_that_eV": 0.26, "film's_bonds_changed": "none", "neighbours_Å": "O 1.85, O 1.89, O 2.12, O 2.19, O 2.21", "guest's_Bader_charge_e": 1.28, "cell's_moment_μB": 1.0, "guest's_Hirshfeld_moment_μB": 0.69, "highest_filled_level": {"over_the_film's_valence_edge_eV": -0.06, "share_on_the_guest": 0.61}, "lowest_empty_level": {"over_the_film's_valence_edge_eV": 1.79, "share_on_the_guest": 0.66}, "atoms_within_3.6_Å_of_the_guest_xyz": "O -0.38 -1.44 -1.10; O -0.03 1.13 1.51; O -0.83 1.15 -1.58; O 2.15 -0.36 0.08; O -1.82 -0.87 0.91; O 1.71 2.02 -0.93; Ta -1.33 0.01 2.55; O 0.22 -1.39 2.54; O 1.46 -0.26 -2.65; Ta -2.39 -2.11 -0.43; Ta 0.73 1.74 -2.65; Ta 0.62 -2.06 -2.58; Ta 3.03 1.57 0.25; O -2.93 -0.80 -1.87; O 2.62 1.29 2.08; Ta 2.97 -2.00 0.36"}}}}, "charges_with_no_value": {"−1": "In r²SCAN an electron lies in the film, away from the guest, in most or all of the cells.", "0": "In r²SCAN an electron lies in the film, away from the guest, in most or all of the cells."}, "run_times": ["the guest's starting places, by geometry alone, 3 runs: 5 to 6 s each on 4 vCPUs (AMD EPYC).", "relaxations with a learned potential, and not DFT, 24 runs (106 atoms): 7 to 29 s each on one shared H100.", "relaxations at each charge, in r²SCAN at the searches' cutoff, in our DFT code, 3 runs (106 atoms): 68 to 89 s each on one H200.", "relaxations at each charge, in r²SCAN at the searches' cutoff, in our DFT code, 6 runs (106 atoms): 274 to 685 s each on 4 vCPUs (AMD EPYC 9755, Intel Xeon).", "single points in r²SCAN, then r²SCAN+rVV10, then PBEsol, with the search for lower states, in our DFT code, 9 runs (105 to 106 atoms): 105 to 351 s each on 8 vCPUs (AMD EPYC).", "single points in HSE06, then DD-PBE0, with the search for lower states, in our DFT code, 9 runs (105 to 106 atoms): 15 to 35 s each on one H200.", "relaxations of the film with the guest taken out, in r²SCAN at the searches' cutoff, in our DFT code, 3 runs (105 atoms): 64 to 71 s each on 4 vCPUs (AMD EPYC).", "the free atom in r²SCAN, in our DFT code (1 atoms): 21 s on 8 vCPUs (AMD EPYC).", "the free atom in r²SCAN+rVV10, in our DFT code (1 atoms): 31 s on 8 vCPUs (AMD EPYC).", "the free atom in PBEsol, in our DFT code (1 atoms): 10 s on 8 vCPUs (AMD EPYC).", "the free atom in HSE06, in our DFT code (1 atoms): 35 s on 8 vCPUs (AMD EPYC).", "the free atom in DD-PBE0, in our DFT code (1 atoms): 31 s on 8 vCPUs (AMD EPYC).", "the guest's own crystal, relaxed in r²SCAN, in our DFT code (1 atoms): 8 s on 8 vCPUs (AMD EPYC).", "the guest's own crystal, relaxed in r²SCAN+rVV10, in our DFT code (1 atoms): 10 s on 8 vCPUs (AMD EPYC).", "the guest's own crystal, relaxed in PBEsol, in our DFT code (1 atoms): 7 s on 8 vCPUs (AMD EPYC)."]}